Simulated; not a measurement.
{"formula": "BiPd2O4", "space_group": "P-1", "property": "Bader charges", "method": {"name": "r²SCAN, with Bader's analysis of the density", "program": "our DFT code", "known_error": "In our tests on over 100 crystals, our DFT code's and VASP's mean charges of an element differed by 0.01 e in the median, and by about 0.3 e at most, in perchlorates, where our DFT code's match a calculation with all the electrons."}, "notes": ["Sites are numbered by element in the order of the structure's list, and are given only where an element's atoms differ by 0.05 e or more.", "A Bader charge is not an oxidation state: in a salt it's usually smaller, and in an alloy it also counts how the atoms share the space.", "Our own script averages the atoms' charges, and gives any maximum of the density on a bond between two like atoms of a non-metal or metalloid to those atoms.", "Electrons between the atoms, as in an electride, count as an atom's unless the density has a maximum there.", "The values leave out spin–orbit coupling."], "values": {"mean_charges_e": {"Bi": 1.92, "Pd": 1.04, "O": -1.0}, "charges_of_unlike_sites_e": {"Pd1": 1.38, "Pd2": 0.91, "Pd3": 0.92, "Pd4": 0.93, "O1": -1.03, "O2": -0.91, "O3": -1.04, "O4": -1.01}, "mean_basin_volumes_Å3": {"Bi": 18.4, "Pd": 13.8, "O": 11.1}}, "structure": {"cell": {"a": 5.735, "b": 6.07, "c": 6.44, "alpha": 114.6, "beta": 95.96, "gamma": 111.5}, "sites": [["Bi", "2i", 0.3594, 0.7409, 0.6488], ["Pd", "1a", 0, 0, 0], ["Pd", "1b", 0, 0, 0.5], ["Pd", "1c", 0, 0.5, 0], ["Pd", "1e", 0.5, 0.5, 0], ["O", "2i", 0.0172, 0.3676, 0.2445], ["O", "2i", 0.141, 0.8962, 0.2273], ["O", "2i", 0.3355, 0.3615, 0.6462], ["O", "2i", 0.3746, 0.1456, 0.9916]], "relaxed_in": "r²SCAN", "starting_structure": "a calculated one from the Materials Project"}, "ground_state": {"method": "r²SCAN", "program": "our DFT code", "energy_above_hull_meV_per_atom": 0, "magnetic_order": "none"}, "run_times": {"this_property": ["Our DFT code, r²SCAN single point with Bader charges (14 atoms, 576 k-points, spin-polarised): 2.9 min on 16 vCPUs (AMD EPYC)."]}}